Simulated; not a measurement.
{"formula": "NbNiZn", "space_group": "Pmma", "property": "orbital make-up of the electronic states", "method": {"name": "r²SCAN, with Löwdin's projections of the states", "program": "our DFT code", "known_error": "In our tests on 61 crystals, our DFT code and VASP agreed within 0.05 eV on a centre and 1 point on a share nine times in ten, but another choice of orbitals often changes a share by 10 to 60% of itself, and typically moves a centre by 0.1 eV, or by 0.3 for an early metal's d and 0.7 for a metal's p."}, "notes": ["Our DFT code projects the states on free atoms' orbitals, made orthogonal by Löwdin's method, and our own script averages over energy, so counts and shares are approximate.", "A shell's centre is the mean energy of the middle 80% of its filled states, over all its element's atoms, and its marks are the means around their 10% and 90% points. Its count includes its share of the bonds, so a formally empty shell has one too.", "In our tests against measurement (in arXiv:1505.05245 and arXiv:2007.11150), r²SCAN put the d states of Zn and Cd 1.6 to 3.2 eV too high.", "Energies are from the Fermi level, and states are counted down to −12 eV, or −17 for Nb 4d and Zn 3d. A shell may have gaps between its marks, so its centre is a mean and needn't be a level. Weight in a distant band can pull a mark far out, and the centre too.", "Densities of states are of both spins, and are converged to about 5%, except beside narrow peaks and in dips. Those at the Fermi level are averaged over about 0.1 eV, so beside a steep edge they take in its tail.", "The rest of the states lies in shells that aren't named, such as most elements' outer s, or in no orbital, as between the atoms. Most metals' empty p shells aren't projected on, so their neighbours' counts and shares take in part of that weight."], "structure": {"cell": {"a": 4.222, "b": 2.687, "c": 7.359}, "sites": [["Nb", "2e", 0.25, 0, 0.2167], ["Ni", "2f", 0.25, 0.5, 0.9105], ["Zn", "2f", 0.25, 0.5, 0.581]], "relaxed_in": "r²SCAN", "starting_structure": "a calculated one from the Alexandria database"}, "values": {"filled_shells": {"Nb 4d": {"electrons_per_atom": 4.6, "centre_eV": -2.5, "lower_mark_eV": -5.2, "upper_mark_eV": -0.5}, "Ni 3d": {"electrons_per_atom": 8.8, "centre_eV": -2.23, "lower_mark_eV": -3.7, "upper_mark_eV": -1.0}, "Zn 3d": {"electrons_per_atom": 9.9, "centre_eV": -7.66, "lower_mark_eV": -8.2, "upper_mark_eV": -7.1}}, "states_at_the_fermi_level_per_eV_per_atom": 0.44, "mean_states_per_eV_per_atom_in_ranges_from_the_fermi_level": {"−1.5 to 0 eV": 0.94, "−0.3 to 0 eV": 0.42, "0 to 0.3 eV": 0.46, "0 to 1.5 eV": 0.63}, "shares_at_the_fermi_level_percent": {"Nb 4d": 56, "Ni 3d": 25, "Zn 3d": 1, "the rest": 19}, "states_at_the_fermi_level_per_eV_per_atom_of_its_element": {"Nb 4d": 0.74, "Ni 3d": 0.32, "Zn 3d": 0.012}}, "ground_state": {"method": "r²SCAN", "program": "our DFT code", "energy_above_hull_meV_per_atom": 46, "magnetic_order": "none"}, "notes_on_the_results": {"notes": ["Within 1.5 eV of the Fermi level the density of states, per eV and atom and averaged over about 0.1 eV, is highest (1.59) at the lower end of that range. Within 1.5 eV of the Fermi level it is lowest (0.42) at +0.35 eV."]}, "run_times": {"this_property": ["Our DFT code, r²SCAN single point with density of states (6 atoms, 585 k-points, 3,456-point k-mesh for the density of states): 26 s on 16 vCPUs (Intel Xeon)."]}}